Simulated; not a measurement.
{"formula": "TiNb2Ge6", "space_group": "C222", "property": "electric field gradients and quadrupole couplings", "method": {"name": "r²SCAN", "program": "dft", "known_error": "In our tests on 74 crystals, 83 quadrupole couplings of various elements lay typically 10% from the measured ones, and within 25% four times in five, though small ones can be far off."}, "notes": ["The gradients are for atoms at rest. Vzz is the tensor's principal value of largest size. A coupling is the size of eQVzz/h, for the isotope's tabulated quadrupole moment Q (Stone, IAEA, INDC(NDS)-0833, 2021). A site's number counts its element's sites in the structure's order."], "caution": "Some of these results are doubtful; see the notes after them.", "values": {"sites": {"Ti": {"Vzz_1e21_V_per_m2": 1.19, "asymmetry": 0.07, "isotope": "49Ti", "quadrupole_coupling_size_MHz": 7.09, "highest_NQR_line_MHz": 1.52}, "Nb": {"Vzz_1e21_V_per_m2": -1.59, "asymmetry": 0.95, "Vzz_axis": "along c", "isotope": "93Nb", "quadrupole_coupling_size_MHz": 12.3, "highest_NQR_line_MHz": 1.89}, "Ge1": {"Vzz_1e21_V_per_m2": -8.96, "asymmetry": 0.46, "isotope": "73Ge", "quadrupole_coupling_size_MHz": 42.5, "highest_NQR_line_MHz": 6.96}, "Ge2": {"Vzz_1e21_V_per_m2": -8.15, "asymmetry": 0.66, "isotope": "73Ge", "quadrupole_coupling_size_MHz": 38.6, "highest_NQR_line_MHz": 6.2}}}, "structure": {"cell": {"a": 4.949, "b": 8.597, "c": 6.777}, "sites": [["Ti", "2a", 0, 0, 0], ["Nb", "4k", 0.25, 0.25, 0.6669], ["Ge", "4g", 0, 0.3397, 0], ["Ge", "8l", 0.2509, 0.0818, 0.3319]], "relaxed_in": "r²SCAN", "starting_structure": "a calculated one from the Alexandria database"}, "ground_state": {"method": "r²SCAN", "program": "dft", "energy_above_hull_meV_per_atom": 10, "magnetic_order": "none"}, "notes_on_the_results": {"notes": ["By Löwdin's projections, Nb's d orbitals hold 4.49 electrons, and dxy + dx²−y² − (dxz + dyz)/2 − dz² is −0.05, with z along the axis of Vzz. These counts move charge from anions to cations, so they compare only between sites with like neighbours, and to about 0.03 electron. A positive imbalance makes Vzz more positive, but uneven p orbitals, which aren't counted, often outweigh it.", "At Ti, Ge1 and Ge2, a coarser mesh of k-points may change the gradient by up to a quarter, or by 0.04 × 10²¹ V/m² where it is small.", "Where the asymmetry is near 1, Vzz's sign and axis say little."]}, "run_times": {"this_property": ["r²SCAN single point with electric field gradients, 2 runs (9 atoms): 20 s (1,350 k-points) and 41 s (3,072 k-points) on 16 vCPUs (AMD EPYC).", "r²SCAN single point (9 atoms, 600 k-points): 49 s on 4 vCPUs (AMD EPYC).", "Together these used 20 vCPU-minutes."]}}